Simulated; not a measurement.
{"material": "amorphous Ca₀.₉Ta₀.₁O₁.₁₅ on GaN", "family": "amorphous insulators on GaN and silicon carbide", "design": {"channel": "GaN", "host": "Ca", "guest": "Ta", "share": 0.1, "nitrogen": 0}, "what": "one periodic stack of partly crystallised Ca₀.₉Ta₀.₁O₁.₁₅ and GaN(0001), with two interfaces", "formula": "Ca50Ga120Ta6H18N120O74", "method": "Quenched from the melt with the learned potential PET-MAD, and partly relaxed in r²SCAN with the channel's inner planes held. The barriers use this stack's line-up, HSE06 edges for the channel, and dielectric-dependent PBE0 edges for the vibrating glass. The channel is two mirrored halves, whose backs are capped with hydrogen and face each other across a gap.", "check_against_measurements": {"summary": "Barriers for holes were compared with 18 photoemission values from three groups, mostly of simple oxides on GaN. A change of insulator within one group's values was 0.63 eV off, against 1.03 eV for predicting no change, but among the metal oxides alone it was hardly better than predicting no change. Barriers for electrons failed the same check (1.6 eV off, no better than no change), and oxynitrides, the interface's own dipole and the other properties are unchecked.", "properties": {"barrier for holes": {"bar": "missed, with an error in a change of 0.63 eV, where 0.5 was allowed and predicting no change gives 1.03", "least_change_taken_as_resolved": "0.65 eV"}}, "failed": {"barrier for electrons": "an error in a change of 1.63 eV, against a bar of 0.50 and 1.60 for predicting no change"}}, "known_limit": "Against 12 measured cases on GaN and SiC, ten of this method's conduction edges were within about 0.8 eV, as often high as low. MgO's was about 3 eV too low, and that of an oxide of Al and Ti 1.5 eV too high. So a change in the barrier for electrons between insulators was no better than predicting none.", "caveats": ["By our own rule, a cell is partly crystallised if its cations' strongest Bragg peak is over half a perfect crystal's. Glassy ones have 0.15 to 0.4 of it, and some lie between.", "The hybrid's gaps of these glasses can miss those of real films by about 2 eV either way. Silica's is 9.9 eV against a measured 8.9 (Afanas'ev and Stesmans, 2000), and MgO's barriers on GaN are 2.3 eV for holes and 0.1 for electrons, against a measured 1.2 and 2.8 (Supardan and colleagues, 2019)."], "quench_ps": 13.8, "partly_crystallised": true, "strongest_bragg_peak_of_the_cations": 0.626, "barriers_ev": {"electrons": 1.573, "holes": 0.477}, "r2scan_gap_at_one_k_point_ev": 1.475, "largest_force_left_ev_angstrom": 0.586, "structure_from_learned_potential": {"lattice_angstrom": [[9.567, 5.524, 0.0], [-9.567, 5.524, 0.0], [0.0, 0.0, 56.03]], "sites_fractional": [["Ga", 0.0119, 0.4952, 0.5027], ["Ga", 0.1528, 0.8213, 0.504], ["Ga", 0.9987, 0.0104, 0.5029], ["Ga", 0.1769, 0.3341, 0.5013], ["Ga", 0.3351, 0.6708, 0.5016], ["Ga", 0.3334, 0.1579, 0.5033], ["Ga", 0.4984, 0.4981, 0.4933], ["Ga", 0.6651, 0.8248, 0.503], ["Ga", 0.5105, 0.0022, 0.5025], ["Ga", 0.6687, 0.3406, 0.502], ["Ga", 0.8423, 0.6699, 0.4964], ["Ga", 0.8303, 0.1645, 0.4941], ["N", 0.1664, 0.6646, 0.4897], ["N", 0.3321, 0.989, 0.4916], ["N", 0.1713, 0.1656, 0.4899], ["N", 0.3355, 0.5056, 0.488], ["N", 0.5041, 0.8325, 0.4899], ["N", 0.4974, 0.3289, 0.4892], ["N", 0.671, 0.6623, 0.4881], ["N", 0.8266, 0.9943, 0.4892], ["N", 0.6682, 0.1757, 0.4885], ["N", 0.8435, 0.5017, 0.4902], ["N", 0.0002, 0.8437, 0.4894], ["N", 0.0055, 0.3275, 0.4888], ["Ga", 0.1667, 0.6672, 0.4551], ["Ga", 0.3327, 0.9975, 0.456], ["Ga", 0.1677, 0.1664, 0.4552], ["Ga", 0.3313, 0.5012, 0.4534], ["Ga", 0.5003, 0.8332, 0.4552], ["Ga", 0.4989, 0.3298, 0.454], ["Ga", 0.6682, 0.6683, 0.453], ["Ga", 0.8329, 0.9971, 0.4541], ["Ga", 0.6645, 0.167, 0.4537], ["Ga", 0.8349, 0.4988, 0.4545], ["Ga", 0.0026, 0.8367, 0.4544], ["Ga", 0.0025, 0.3346, 0.4538], ["N", 0.0, 0.5, 0.443], ["N", 0.1667, 0.8333, 0.443], ["N", 0.0, 0.0, 0.443], ["N", 0.1667, 0.3333, 0.443], ["N", 0.3333, 0.6667, 0.443], ["N", 0.3333, 0.1667, 0.443], ["N", 0.5, 0.5, 0.443], ["N", 0.6667, 0.8333, 0.443], ["N", 0.5, 0.0, 0.443], ["N", 0.6667, 0.3333, 0.443], ["N", 0.8333, 0.6667, 0.443], ["N", 0.8333, 0.1667, 0.443], ["Ga", 0.0, 0.5, 0.4081], ["Ga", 0.1667, 0.8333, 0.4081], ["Ga", 0.0, 0.0, 0.4081], ["Ga", 0.1667, 0.3333, 0.4081], ["Ga", 0.3333, 0.6667, 0.4081], ["Ga", 0.3333, 0.1667, 0.4081], ["Ga", 0.5, 0.5, 0.4081], ["Ga", 0.6667, 0.8333, 0.4081], ["Ga", 0.5, 0.0, 0.4081], ["Ga", 0.6667, 0.3333, 0.4081], ["Ga", 0.8333, 0.6667, 0.4081], ["Ga", 0.8333, 0.1667, 0.4081], ["N", 0.1667, 0.6667, 0.3966], ["N", 0.3333, 1.0, 0.3966], ["N", 0.1667, 0.1667, 0.3966], ["N", 0.3333, 0.5, 0.3966], ["N", 0.5, 0.8333, 0.3966], ["N", 0.5, 0.3333, 0.3966], ["N", 0.6667, 0.6667, 0.3966], ["N", 0.8333, 1.0, 0.3966], ["N", 0.6667, 0.1667, 0.3966], ["N", 0.8333, 0.5, 0.3966], ["N", 0.0, 0.8333, 0.3966], ["N", 1.0, 0.3333, 0.3966], ["Ga", 0.1667, 0.6667, 0.3617], ["Ga", 0.3333, 1.0, 0.3617], ["Ga", 0.1667, 0.1667, 0.3617], ["Ga", 0.3333, 0.5, 0.3617], ["Ga", 0.5, 0.8333, 0.3617], ["Ga", 0.5, 0.3333, 0.3617], ["Ga", 0.6667, 0.6667, 0.3617], ["Ga", 0.8333, 1.0, 0.3617], ["Ga", 0.6667, 0.1667, 0.3617], ["Ga", 0.8333, 0.5, 0.3617], ["Ga", 0.0, 0.8333, 0.3617], ["Ga", 1.0, 0.3333, 0.3617], ["N", 0.0, 0.5, 0.3503], ["N", 0.1667, 0.8333, 0.3503], ["N", 0.0, 0.0, 0.3503], ["N", 0.1667, 0.3333, 0.3503], ["N", 0.3333, 0.6667, 0.3503], ["N", 0.3333, 0.1667, 0.3503], ["N", 0.5, 0.5, 0.3503], ["N", 0.6667, 0.8333, 0.3503], ["N", 0.5, 0.0, 0.3503], ["N", 0.6667, 0.3333, 0.3503], ["N", 0.8333, 0.6667, 0.3503], ["N", 0.8333, 0.1667, 0.3503], ["Ga", 0.0, 0.5, 0.3153], ["Ga", 0.1667, 0.8333, 0.3153], ["Ga", 0.0, 0.0, 0.3153], ["Ga", 0.1667, 0.3333, 0.3153], ["Ga", 0.3333, 0.6667, 0.3153], ["Ga", 0.3333, 0.1667, 0.3153], ["Ga", 0.5, 0.5, 0.3153], ["Ga", 0.6667, 0.8333, 0.3153], ["Ga", 0.5, 0.0, 0.3153], ["Ga", 0.6667, 0.3333, 0.3153], ["Ga", 0.8333, 0.6667, 0.3153], ["Ga", 0.8333, 0.1667, 0.3153], ["N", 0.1667, 0.6667, 0.3039], ["N", 0.3333, 1.0, 0.3039], ["N", 0.1667, 0.1667, 0.3039], ["N", 0.3333, 0.5, 0.3039], ["N", 0.5, 0.8333, 0.3039], ["N", 0.5, 0.3333, 0.3039], ["N", 0.6667, 0.6667, 0.3039], ["N", 0.8333, 1.0, 0.3039], ["N", 0.6667, 0.1667, 0.3039], ["N", 0.8333, 0.5, 0.3039], ["N", 0.0, 0.8333, 0.3039], ["N", 1.0, 0.3333, 0.3039], ["H", 0.3333, 1.0, 0.2857], ["H", 0.1667, 0.1667, 0.2857], ["H", 0.3333, 0.5, 0.2857], ["H", 0.5, 0.8333, 0.2857], ["H", 0.6667, 0.6667, 0.2857], ["H", 0.6667, 0.1667, 0.2857], ["H", 0.8333, 0.5, 0.2857], ["H", 0.0, 0.8333, 0.2857], ["H", 1.0, 0.3333, 0.2857], ["Ga", 0.9907, 0.4941, 0.9977], ["Ga", 0.1705, 0.8468, 0.9974], ["Ga", 0.9949, 0.0168, 0.999], ["Ga", 0.1732, 0.3381, 0.9964], ["Ga", 0.3284, 0.665, 0.0066], ["Ga", 0.3273, 0.1683, 0.0004], ["Ga", 0.5054, 0.5078, 0.9996], ["Ga", 0.671, 0.8272, 0.0007], ["Ga", 0.5081, 0.997, 0.9976], ["Ga", 0.651, 0.3235, 0.9988], ["Ga", 0.8352, 0.6631, 0.0009], ["Ga", 0.844, 0.1661, 0.0033], ["N", 0.1602, 0.6686, 0.0097], ["N", 0.3419, 0.0033, 0.0105], ["N", 0.1631, 0.1732, 0.0121], ["N", 0.3361, 0.5019, 0.012], ["N", 0.5019, 0.8293, 0.0113], ["N", 0.4942, 0.3365, 0.0117], ["N", 0.6707, 0.6649, 0.0128], ["N", 0.8256, 0.9952, 0.0136], ["N", 0.6717, 0.1653, 0.0105], ["N", 0.8265, 0.4908, 0.0114], ["N", 0.0005, 0.8423, 0.0095], ["N", 0.0066, 0.3379, 0.0105], ["Ga", 0.1631, 0.6671, 0.0462], ["Ga", 0.3347, 0.0005, 0.0455], ["Ga", 0.166, 0.1678, 0.0462], ["Ga", 0.3337, 0.4975, 0.0468], ["Ga", 0.5025, 0.8352, 0.0467], ["Ga", 0.4994, 0.3339, 0.0462], ["Ga", 0.6669, 0.6658, 0.0468], ["Ga", 0.833, 0.9989, 0.0475], ["Ga", 0.6668, 0.1668, 0.046], ["Ga", 0.8319, 0.4979, 0.0459], ["Ga", 0.0003, 0.8355, 0.0452], ["Ga", 0.0027, 0.3352, 0.0459], ["N", 0.0, 0.5, 0.0578], ["N", 0.1667, 0.8333, 0.0578], ["N", 0.0, 0.0, 0.0578], ["N", 0.1667, 0.3333, 0.0578], ["N", 0.3333, 0.6667, 0.0578], ["N", 0.3333, 0.1667, 0.0578], ["N", 0.5, 0.5, 0.0578], ["N", 0.6667, 0.8333, 0.0578], ["N", 0.5, 0.0, 0.0578], ["N", 0.6667, 0.3333, 0.0578], ["N", 0.8333, 0.6667, 0.0578], ["N", 0.8333, 0.1667, 0.0578], ["Ga", 0.0, 0.5, 0.0927], ["Ga", 0.1667, 0.8333, 0.0927], ["Ga", 0.0, 0.0, 0.0927], ["Ga", 0.1667, 0.3333, 0.0927], ["Ga", 0.3333, 0.6667, 0.0927], ["Ga", 0.3333, 0.1667, 0.0927], ["Ga", 0.5, 0.5, 0.0927], ["Ga", 0.6667, 0.8333, 0.0927], ["Ga", 0.5, 0.0, 0.0927], ["Ga", 0.6667, 0.3333, 0.0927], ["Ga", 0.8333, 0.6667, 0.0927], ["Ga", 0.8333, 0.1667, 0.0927], ["N", 0.1667, 0.6667, 0.1041], ["N", 0.3333, 1.0, 0.1041], ["N", 0.1667, 0.1667, 0.1041], ["N", 0.3333, 0.5, 0.1041], ["N", 0.5, 0.8333, 0.1041], ["N", 0.5, 0.3333, 0.1041], ["N", 0.6667, 0.6667, 0.1041], ["N", 0.8333, 1.0, 0.1041], ["N", 0.6667, 0.1667, 0.1041], ["N", 0.8333, 0.5, 0.1041], ["N", 0.0, 0.8333, 0.1041], ["N", 1.0, 0.3333, 0.1041], ["Ga", 0.1667, 0.6667, 0.1391], ["Ga", 0.3333, 1.0, 0.1391], ["Ga", 0.1667, 0.1667, 0.1391], ["Ga", 0.3333, 0.5, 0.1391], ["Ga", 0.5, 0.8333, 0.1391], ["Ga", 0.5, 0.3333, 0.1391], ["Ga", 0.6667, 0.6667, 0.1391], ["Ga", 0.8333, 1.0, 0.1391], ["Ga", 0.6667, 0.1667, 0.1391], ["Ga", 0.8333, 0.5, 0.1391], ["Ga", 0.0, 0.8333, 0.1391], ["Ga", 1.0, 0.3333, 0.1391], ["N", 0.0, 0.5, 0.1505], ["N", 0.1667, 0.8333, 0.1505], ["N", 0.0, 0.0, 0.1505], ["N", 0.1667, 0.3333, 0.1505], ["N", 0.3333, 0.6667, 0.1505], ["N", 0.3333, 0.1667, 0.1505], ["N", 0.5, 0.5, 0.1505], ["N", 0.6667, 0.8333, 0.1505], ["N", 0.5, 0.0, 0.1505], ["N", 0.6667, 0.3333, 0.1505], ["N", 0.8333, 0.6667, 0.1505], ["N", 0.8333, 0.1667, 0.1505], ["Ga", 0.0, 0.5, 0.1854], ["Ga", 0.1667, 0.8333, 0.1854], ["Ga", 0.0, 0.0, 0.1854], ["Ga", 0.1667, 0.3333, 0.1854], ["Ga", 0.3333, 0.6667, 0.1854], ["Ga", 0.3333, 0.1667, 0.1854], ["Ga", 0.5, 0.5, 0.1854], ["Ga", 0.6667, 0.8333, 0.1854], ["Ga", 0.5, 0.0, 0.1854], ["Ga", 0.6667, 0.3333, 0.1854], ["Ga", 0.8333, 0.6667, 0.1854], ["Ga", 0.8333, 0.1667, 0.1854], ["N", 0.1667, 0.6667, 0.1968], ["N", 0.3333, 1.0, 0.1968], ["N", 0.1667, 0.1667, 0.1968], ["N", 0.3333, 0.5, 0.1968], ["N", 0.5, 0.8333, 0.1968], ["N", 0.5, 0.3333, 0.1968], ["N", 0.6667, 0.6667, 0.1968], ["N", 0.8333, 1.0, 0.1968], ["N", 0.6667, 0.1667, 0.1968], ["N", 0.8333, 0.5, 0.1968], ["N", 0.0, 0.8333, 0.1968], ["N", 1.0, 0.3333, 0.1968], ["H", 0.3333, 1.0, 0.215], ["H", 0.1667, 0.1667, 0.215], ["H", 0.3333, 0.5, 0.215], ["H", 0.5, 0.8333, 0.215], ["H", 0.6667, 0.6667, 0.215], ["H", 0.6667, 0.1667, 0.215], ["H", 0.8333, 0.5, 0.215], ["H", 0.0, 0.8333, 0.215], ["H", 1.0, 0.3333, 0.215], ["O", 0.9826, 0.0518, 0.5339], ["O", 0.3408, 0.3926, 0.6558], ["O", 0.2531, 0.5191, 0.6873], ["O", 0.5293, 0.9713, 0.9658], ["Ca", 0.3801, 0.2299, 0.7334], ["O", 0.7871, 0.5055, 0.6763], ["O", 0.1951, 0.6226, 0.9281], ["O", 0.4528, 0.2245, 0.6882], ["O", 0.7459, 0.9611, 0.575], ["O", 0.5531, 0.1279, 0.7309], ["O", 0.8108, 0.2266, 0.9304], ["Ca", 0.8487, 0.9544, 0.6644], ["Ca", 0.6989, 0.4126, 0.6024], ["O", 0.0713, 0.3612, 0.8937], ["Ca", 0.2012, 0.8414, 0.5666], ["O", 0.8732, 0.8363, 0.6093], ["Ca", 0.0579, 0.3819, 0.9397], ["Ca", 0.5288, 0.771, 0.6535], ["O", 0.7717, 0.2216, 0.6918], ["Ca", 0.8703, 0.1914, 0.8958], ["Ta", 0.2141, 0.4631, 0.652], ["Ca", 0.8645, 0.17, 0.5558], ["Ca", 0.8634, 0.8535, 0.5588], ["O", 0.1693, 0.8419, 0.6109], ["Ca", 0.371, 0.82, 0.8153], ["O", 0.5584, 0.4468, 0.7266], ["O", 0.6984, 0.7326, 0.6667], ["O", 0.8795, 0.027, 0.704], ["O", 0.9102, 0.5153, 0.6249], ["O", 0.5163, 0.7738, 0.6133], ["O", 0.141, 0.8998, 0.691], ["O", 0.3478, 0.4682, 0.9165], ["Ta", 0.4947, 0.6729, 0.8506], ["O", 0.249, 0.0045, 0.7438], ["O", 0.6347, 0.749, 0.9233], ["O", 0.2108, 0.1334, 0.6188], ["O", 0.4702, 0.2933, 0.5834], ["Ca", 0.0463, 0.685, 0.9451], ["Ca", 0.386, 0.4267, 0.6997], ["Ca", 0.687, 0.6771, 0.7333], ["Ta", 0.2137, 0.4946, 0.5555], ["Ca", 0.2996, 0.7034, 0.6078], ["O", 0.024, 0.4468, 0.5336], ["O", 0.6015, 0.5224, 0.6228], ["Ca", 0.0854, 0.0275, 0.9442], ["O", 0.0295, 0.9053, 0.6471], ["O", 0.548, 0.9763, 0.796], ["O", 0.1259, 0.633, 0.7146], ["O", 0.0904, 0.965, 0.5769], ["Ca", 0.1979, 0.2489, 0.8976], ["Ca", 0.2413, 0.1093, 0.6653], ["O", 0.2238, 0.4059, 0.9659], ["O", 0.9581, 0.099, 0.9716], ["O", 0.6179, 0.2554, 0.6348], ["Ta", 0.3155, 0.6834, 0.709], ["Ca", 0.6812, 0.8912, 0.7942], ["Ca", 0.3559, 0.9892, 0.7074], ["Ca", 0.1776, 0.807, 0.6534], ["Ca", 0.3905, 0.0572, 0.9507], ["Ca", 0.9986, 0.414, 0.6001], ["Ca", 0.4072, 0.6915, 0.763], ["Ca", 0.9598, 0.6796, 0.6991], ["O", 0.6362, 0.7976, 0.7601], ["O", 0.6606, 0.7531, 0.8685], ["O", 0.06, 0.7564, 0.5328], ["Ca", 0.666, 0.3339, 0.7086], ["O", 0.3746, 0.7375, 0.8585], ["O", 0.2847, 0.1512, 0.9218], ["O", 0.1508, 0.6003, 0.5754], ["Ca", 0.1845, 0.1719, 0.5562], ["O", 0.1989, 0.226, 0.711], ["O", 0.1809, 0.8689, 0.9648], ["O", 0.355, 0.0073, 0.6495], ["O", 0.0316, 0.3259, 0.6592], ["O", 0.207, 0.4552, 0.6183], ["Ca", 0.6758, 0.0245, 0.7132], ["Ca", 0.822, 0.6685, 0.6419], ["Ca", 0.6484, 0.9998, 0.6072], ["O", 0.6553, 0.5087, 0.9279], ["O", 0.2478, 0.3743, 0.5317], ["Ca", 0.5682, 0.0952, 0.6631], ["O", 0.0896, 0.3181, 0.5711], ["Ca", 0.7559, 0.385, 0.9457], ["O", 0.2681, 0.6584, 0.6487], ["Ta", 0.0714, 0.9415, 0.6119], ["O", 0.9208, 0.7493, 0.733], ["O", 0.2782, 0.1532, 0.9695], ["Ca", 0.2432, 0.5692, 0.8927], ["O", 0.9017, 0.7883, 0.9312], ["O", 0.3814, 0.5346, 0.5724], ["O", 0.4052, 0.4951, 0.8636], ["O", 0.8241, 0.6248, 0.9686], ["O", 0.437, 0.9623, 0.5824], ["O", 0.9682, 0.4765, 0.9653], ["Ca", 0.4057, 0.0985, 0.6121], ["Ca", 0.1319, 0.7685, 0.7497], ["Ca", 0.0517, 0.9873, 0.7202], ["O", 0.58, 0.2704, 0.9683], ["Ca", 0.0068, 0.2589, 0.6989], ["O", 0.3636, 0.8173, 0.7353], ["Ca", 0.6509, 0.6993, 0.598], ["O", 0.3241, 0.6673, 0.5343], ["O", 0.3467, 0.1501, 0.5353], ["Ca", 0.535, 0.8438, 0.5552], ["Ca", 0.3961, 0.3439, 0.9472], ["O", 0.6613, 0.7671, 0.5332], ["O", 0.5904, 0.0322, 0.5321], ["Ca", 0.5398, 0.4655, 0.5535], ["O", 0.686, 0.9978, 0.6477], ["Ca", 0.3805, 0.6235, 0.9462], ["Ca", 0.829, 0.8525, 0.8993], ["Ca", 0.8793, 0.5162, 0.5528], ["Ca", 0.5395, 0.1704, 0.5569], ["O", 0.3989, 0.5996, 0.7267], ["Ca", 0.8416, 0.3653, 0.6554], ["O", 0.6686, 0.3786, 0.5333], ["O", 0.2613, 0.7588, 0.7816], ["Ca", 0.5454, 0.5523, 0.8984], ["O", 0.7195, 0.8231, 0.9691], ["O", 0.5158, 0.7095, 0.8175], ["O", 0.4428, 0.8431, 0.69], ["O", 0.9665, 0.0678, 0.9075], ["O", 0.7451, 0.6035, 0.5702], ["O", 0.7958, 0.3057, 0.5772], ["Ca", 0.5661, 0.404, 0.6572], ["Ta", 0.7176, 0.6776, 0.9476], ["Ca", 0.364, 0.3828, 0.608], ["Ca", 0.741, 0.0187, 0.9502], ["Ca", 0.4392, 0.9964, 0.7631], ["O", 0.5307, 0.5533, 0.967]]}, "structure_after_r2scan": {"lattice_angstrom": [[9.567, 5.524, 0.0], [-9.567, 5.524, 0.0], [0.0, 0.0, 56.03]], "sites_fractional": [["Ga", 0.0047, 0.4924, 0.5032], ["Ga", 0.1451, 0.8178, 0.5016], ["Ga", 0.9963, 0.0078, 0.5027], ["Ga", 0.1765, 0.334, 0.5015], ["Ga", 0.332, 0.6681, 0.5023], ["Ga", 0.3312, 0.1586, 0.5035], ["Ga", 0.5036, 0.5016, 0.4943], ["Ga", 0.6647, 0.8228, 0.503], ["Ga", 0.5082, 0.9993, 0.5027], ["Ga", 0.6651, 0.3367, 0.502], ["Ga", 0.8557, 0.6724, 0.5015], ["Ga", 0.8312, 0.1647, 0.4944], ["N", 0.1631, 0.6618, 0.4899], ["N", 0.3299, 0.9885, 0.492], ["N", 0.1695, 0.1657, 0.49], ["N", 0.337, 0.5054, 0.4887], ["N", 0.5012, 0.8296, 0.4901], ["N", 0.4952, 0.3284, 0.4892], ["N", 0.6787, 0.6632, 0.4893], ["N", 0.8254, 0.994, 0.4891], ["N", 0.6664, 0.1716, 0.4888], ["N", 0.8392, 0.4975, 0.4903], ["N", 0.0006, 0.8463, 0.4882], ["N", 0.0057, 0.3283, 0.489], ["Ga", 0.1662, 0.6663, 0.4551], ["Ga", 0.3322, 0.9976, 0.4561], ["Ga", 0.1671, 0.166, 0.4554], ["Ga", 0.332, 0.5012, 0.4539], ["Ga", 0.5, 0.8328, 0.4554], ["Ga", 0.4987, 0.3303, 0.4542], ["Ga", 0.6708, 0.6686, 0.4542], ["Ga", 0.8327, 0.997, 0.4542], ["Ga", 0.6646, 0.1672, 0.454], ["Ga", 0.8345, 0.4998, 0.4553], ["Ga", 0.0005, 0.8357, 0.4542], ["Ga", 0.0026, 0.3349, 0.4541], ["N", 0.0, 0.5, 0.443], ["N", 0.1667, 0.8333, 0.443], ["N", 0.0, 0.0, 0.443], ["N", 0.1667, 0.3333, 0.443], ["N", 0.3333, 0.6667, 0.443], ["N", 0.3333, 0.1667, 0.443], ["N", 0.5, 0.5, 0.443], ["N", 0.6667, 0.8333, 0.443], ["N", 0.5, 0.0, 0.443], ["N", 0.6667, 0.3333, 0.443], ["N", 0.8333, 0.6667, 0.443], ["N", 0.8333, 0.1667, 0.443], ["Ga", 0.0, 0.5, 0.4081], ["Ga", 0.1667, 0.8333, 0.4081], ["Ga", 0.0, 0.0, 0.4081], ["Ga", 0.1667, 0.3333, 0.4081], ["Ga", 0.3333, 0.6667, 0.4081], ["Ga", 0.3333, 0.1667, 0.4081], ["Ga", 0.5, 0.5, 0.4081], ["Ga", 0.6667, 0.8333, 0.4081], ["Ga", 0.5, 0.0, 0.4081], ["Ga", 0.6667, 0.3333, 0.4081], ["Ga", 0.8333, 0.6667, 0.4081], ["Ga", 0.8333, 0.1667, 0.4081], ["N", 0.1667, 0.6667, 0.3966], ["N", 0.3333, 1.0, 0.3966], ["N", 0.1667, 0.1667, 0.3966], ["N", 0.3333, 0.5, 0.3966], ["N", 0.5, 0.8333, 0.3966], ["N", 0.5, 0.3333, 0.3966], ["N", 0.6667, 0.6667, 0.3966], ["N", 0.8333, 1.0, 0.3966], ["N", 0.6667, 0.1667, 0.3966], ["N", 0.8333, 0.5, 0.3966], ["N", 0.0, 0.8333, 0.3966], ["N", 1.0, 0.3333, 0.3966], ["Ga", 0.1667, 0.6667, 0.3617], ["Ga", 0.3333, 1.0, 0.3617], ["Ga", 0.1667, 0.1667, 0.3617], ["Ga", 0.3333, 0.5, 0.3617], ["Ga", 0.5, 0.8333, 0.3617], ["Ga", 0.5, 0.3333, 0.3617], ["Ga", 0.6667, 0.6667, 0.3617], ["Ga", 0.8333, 1.0, 0.3617], ["Ga", 0.6667, 0.1667, 0.3617], ["Ga", 0.8333, 0.5, 0.3617], ["Ga", 0.0, 0.8333, 0.3617], ["Ga", 1.0, 0.3333, 0.3617], ["N", 0.0, 0.5, 0.3503], ["N", 0.1667, 0.8333, 0.3503], ["N", 0.0, 0.0, 0.3503], ["N", 0.1667, 0.3333, 0.3503], ["N", 0.3333, 0.6667, 0.3503], ["N", 0.3333, 0.1667, 0.3503], ["N", 0.5, 0.5, 0.3503], ["N", 0.6667, 0.8333, 0.3503], ["N", 0.5, 0.0, 0.3503], ["N", 0.6667, 0.3333, 0.3503], ["N", 0.8333, 0.6667, 0.3503], ["N", 0.8333, 0.1667, 0.3503], ["Ga", 0.0, 0.5, 0.3153], ["Ga", 0.1667, 0.8333, 0.3153], ["Ga", 0.0, 0.0, 0.3153], ["Ga", 0.1667, 0.3333, 0.3153], ["Ga", 0.3333, 0.6667, 0.3153], ["Ga", 0.3333, 0.1667, 0.3153], ["Ga", 0.5, 0.5, 0.3153], ["Ga", 0.6667, 0.8333, 0.3153], ["Ga", 0.5, 0.0, 0.3153], ["Ga", 0.6667, 0.3333, 0.3153], ["Ga", 0.8333, 0.6667, 0.3153], ["Ga", 0.8333, 0.1667, 0.3153], ["N", 0.1667, 0.6667, 0.3039], ["N", 0.3333, 1.0, 0.3039], ["N", 0.1667, 0.1667, 0.3039], ["N", 0.3333, 0.5, 0.3039], ["N", 0.5, 0.8333, 0.3039], ["N", 0.5, 0.3333, 0.3039], ["N", 0.6667, 0.6667, 0.3039], ["N", 0.8333, 1.0, 0.3039], ["N", 0.6667, 0.1667, 0.3039], ["N", 0.8333, 0.5, 0.3039], ["N", 0.0, 0.8333, 0.3039], ["N", 1.0, 0.3333, 0.3039], ["H", 0.3333, 1.0, 0.2857], ["H", 0.1667, 0.1667, 0.2857], ["H", 0.3333, 0.5, 0.2857], ["H", 0.5, 0.8333, 0.2857], ["H", 0.6667, 0.6667, 0.2857], ["H", 0.6667, 0.1667, 0.2857], ["H", 0.8333, 0.5, 0.2857], ["H", 0.0, 0.8333, 0.2857], ["H", 1.0, 0.3333, 0.2857], ["Ga", 0.9896, 0.4936, 0.9979], ["Ga", 0.1701, 0.8468, 0.9974], ["Ga", 0.9917, 0.0166, 0.0005], ["Ga", 0.1719, 0.3403, 0.9966], ["Ga", 0.3287, 0.6663, 0.0067], ["Ga", 0.3257, 0.1685, 0.0004], ["Ga", 0.505, 0.5085, 0.9997], ["Ga", 0.6719, 0.8282, 0.0008], ["Ga", 0.5087, 0.9977, 0.9976], ["Ga", 0.6499, 0.3219, 0.9987], ["Ga", 0.834, 0.6627, 0.0008], ["Ga", 0.8496, 0.1651, 0.0007], ["N", 0.1601, 0.6695, 0.0097], ["N", 0.3416, 0.0041, 0.0103], ["N", 0.1616, 0.1736, 0.0122], ["N", 0.3363, 0.5029, 0.0119], ["N", 0.5024, 0.8301, 0.0112], ["N", 0.4935, 0.3364, 0.0116], ["N", 0.6705, 0.6651, 0.0127], ["N", 0.8239, 0.9942, 0.0143], ["N", 0.6747, 0.1657, 0.0097], ["N", 0.8252, 0.4911, 0.0112], ["N", 0.9997, 0.8424, 0.0094], ["N", 0.0067, 0.3392, 0.0107], ["Ga", 0.1627, 0.6669, 0.0462], ["Ga", 0.335, 0.0007, 0.0454], ["Ga", 0.166, 0.1681, 0.0463], ["Ga", 0.3335, 0.4974, 0.0467], ["Ga", 0.5028, 0.8355, 0.0467], ["Ga", 0.4995, 0.334, 0.0461], ["Ga", 0.667, 0.6661, 0.0468], ["Ga", 0.8325, 0.9994, 0.0478], ["Ga", 0.6683, 0.1669, 0.0453], ["Ga", 0.8316, 0.4978, 0.0459], ["Ga", 0.9999, 0.8353, 0.0454], ["Ga", 0.0018, 0.3345, 0.0457], ["N", 0.0, 0.5, 0.0578], ["N", 0.1667, 0.8333, 0.0578], ["N", 0.0, 0.0, 0.0578], ["N", 0.1667, 0.3333, 0.0578], ["N", 0.3333, 0.6667, 0.0578], ["N", 0.3333, 0.1667, 0.0578], ["N", 0.5, 0.5, 0.0578], ["N", 0.6667, 0.8333, 0.0578], ["N", 0.5, 0.0, 0.0578], ["N", 0.6667, 0.3333, 0.0578], ["N", 0.8333, 0.6667, 0.0578], ["N", 0.8333, 0.1667, 0.0578], ["Ga", 0.0, 0.5, 0.0927], ["Ga", 0.1667, 0.8333, 0.0927], ["Ga", 0.0, 0.0, 0.0927], ["Ga", 0.1667, 0.3333, 0.0927], ["Ga", 0.3333, 0.6667, 0.0927], ["Ga", 0.3333, 0.1667, 0.0927], ["Ga", 0.5, 0.5, 0.0927], ["Ga", 0.6667, 0.8333, 0.0927], ["Ga", 0.5, 0.0, 0.0927], ["Ga", 0.6667, 0.3333, 0.0927], ["Ga", 0.8333, 0.6667, 0.0927], ["Ga", 0.8333, 0.1667, 0.0927], ["N", 0.1667, 0.6667, 0.1041], ["N", 0.3333, 1.0, 0.1041], ["N", 0.1667, 0.1667, 0.1041], ["N", 0.3333, 0.5, 0.1041], ["N", 0.5, 0.8333, 0.1041], ["N", 0.5, 0.3333, 0.1041], ["N", 0.6667, 0.6667, 0.1041], ["N", 0.8333, 1.0, 0.1041], ["N", 0.6667, 0.1667, 0.1041], ["N", 0.8333, 0.5, 0.1041], ["N", 0.0, 0.8333, 0.1041], ["N", 1.0, 0.3333, 0.1041], ["Ga", 0.1667, 0.6667, 0.1391], ["Ga", 0.3333, 1.0, 0.1391], ["Ga", 0.1667, 0.1667, 0.1391], ["Ga", 0.3333, 0.5, 0.1391], ["Ga", 0.5, 0.8333, 0.1391], ["Ga", 0.5, 0.3333, 0.1391], ["Ga", 0.6667, 0.6667, 0.1391], ["Ga", 0.8333, 1.0, 0.1391], ["Ga", 0.6667, 0.1667, 0.1391], ["Ga", 0.8333, 0.5, 0.1391], ["Ga", 0.0, 0.8333, 0.1391], ["Ga", 1.0, 0.3333, 0.1391], ["N", 0.0, 0.5, 0.1505], ["N", 0.1667, 0.8333, 0.1505], ["N", 0.0, 0.0, 0.1505], ["N", 0.1667, 0.3333, 0.1505], ["N", 0.3333, 0.6667, 0.1505], ["N", 0.3333, 0.1667, 0.1505], ["N", 0.5, 0.5, 0.1505], ["N", 0.6667, 0.8333, 0.1505], ["N", 0.5, 0.0, 0.1505], ["N", 0.6667, 0.3333, 0.1505], ["N", 0.8333, 0.6667, 0.1505], ["N", 0.8333, 0.1667, 0.1505], ["Ga", 0.0, 0.5, 0.1854], ["Ga", 0.1667, 0.8333, 0.1854], ["Ga", 0.0, 0.0, 0.1854], ["Ga", 0.1667, 0.3333, 0.1854], ["Ga", 0.3333, 0.6667, 0.1854], ["Ga", 0.3333, 0.1667, 0.1854], ["Ga", 0.5, 0.5, 0.1854], ["Ga", 0.6667, 0.8333, 0.1854], ["Ga", 0.5, 0.0, 0.1854], ["Ga", 0.6667, 0.3333, 0.1854], ["Ga", 0.8333, 0.6667, 0.1854], ["Ga", 0.8333, 0.1667, 0.1854], ["N", 0.1667, 0.6667, 0.1968], ["N", 0.3333, 1.0, 0.1968], ["N", 0.1667, 0.1667, 0.1968], ["N", 0.3333, 0.5, 0.1968], ["N", 0.5, 0.8333, 0.1968], ["N", 0.5, 0.3333, 0.1968], ["N", 0.6667, 0.6667, 0.1968], ["N", 0.8333, 1.0, 0.1968], ["N", 0.6667, 0.1667, 0.1968], ["N", 0.8333, 0.5, 0.1968], ["N", 0.0, 0.8333, 0.1968], ["N", 1.0, 0.3333, 0.1968], ["H", 0.3333, 1.0, 0.215], ["H", 0.1667, 0.1667, 0.215], ["H", 0.3333, 0.5, 0.215], ["H", 0.5, 0.8333, 0.215], ["H", 0.6667, 0.6667, 0.215], ["H", 0.6667, 0.1667, 0.215], ["H", 0.8333, 0.5, 0.215], ["H", 0.0, 0.8333, 0.215], ["H", 1.0, 0.3333, 0.215], ["O", 0.9726, 0.0365, 0.534], ["O", 0.2992, 0.3538, 0.6562], ["O", 0.3363, 0.574, 0.6813], ["O", 0.5237, 0.9696, 0.9656], ["Ca", 0.3503, 0.2234, 0.7367], ["O", 0.7473, 0.4827, 0.6774], ["O", 0.1895, 0.6198, 0.928], ["O", 0.4076, 0.2188, 0.6922], ["O", 0.7314, 0.9538, 0.5753], ["O", 0.5106, 0.1208, 0.7334], ["O", 0.8035, 0.23, 0.9301], ["Ca", 0.8423, 0.9441, 0.6703], ["Ca", 0.6685, 0.3835, 0.6046], ["O", 0.0667, 0.361, 0.8934], ["Ca", 0.1827, 0.819, 0.5691], ["O", 0.8448, 0.8084, 0.6079], ["Ca", 0.0512, 0.3787, 0.9402], ["Ca", 0.525, 0.7482, 0.6573], ["O", 0.7338, 0.2039, 0.6945], ["Ca", 0.864, 0.1959, 0.8957], ["Ta", 0.2041, 0.4615, 0.6538], ["Ca", 0.8452, 0.1596, 0.5568], ["Ca", 0.8404, 0.8379, 0.5597], ["O", 0.151, 0.8222, 0.6113], ["Ca", 0.3483, 0.8073, 0.8147], ["O", 0.5246, 0.4477, 0.7283], ["O", 0.7057, 0.7247, 0.6748], ["O", 0.8409, 0.0112, 0.7093], ["O", 0.8772, 0.4945, 0.6265], ["O", 0.5115, 0.7579, 0.6167], ["O", 0.0998, 0.9209, 0.6937], ["O", 0.3438, 0.4669, 0.9162], ["Ta", 0.494, 0.6813, 0.8504], ["O", 0.2108, 0.9962, 0.7477], ["O", 0.6302, 0.7504, 0.9236], ["O", 0.177, 0.1021, 0.62], ["O", 0.4376, 0.2636, 0.5854], ["Ca", 0.0431, 0.6843, 0.945], ["Ca", 0.3463, 0.4048, 0.7022], ["Ca", 0.6618, 0.6813, 0.7282], ["Ta", 0.1942, 0.4826, 0.5561], ["Ca", 0.2982, 0.6874, 0.6074], ["O", 0.0113, 0.4396, 0.5342], ["O", 0.5687, 0.4964, 0.6254], ["Ca", 0.0809, 0.0282, 0.9442], ["O", 0.9993, 0.8637, 0.6469], ["O", 0.5187, 0.9659, 0.7954], ["O", 0.1104, 0.6431, 0.6985], ["O", 0.0699, 0.9401, 0.5771], ["Ca", 0.1922, 0.2511, 0.8983], ["Ca", 0.2081, 0.0923, 0.6651], ["O", 0.2213, 0.4039, 0.9657], ["O", 0.9413, 0.1162, 0.974], ["O", 0.5917, 0.2244, 0.6364], ["Ta", 0.2907, 0.6823, 0.7051], ["Ca", 0.6478, 0.8818, 0.7882], ["Ca", 0.3195, 0.9861, 0.7068], ["Ca", 0.1535, 0.781, 0.6542], ["Ca", 0.3854, 0.0559, 0.951], ["Ca", 0.9783, 0.4086, 0.6016], ["Ca", 0.3546, 0.6728, 0.7595], ["Ca", 0.9118, 0.6941, 0.6954], ["O", 0.5867, 0.8064, 0.7526], ["O", 0.6575, 0.7618, 0.8692], ["O", 0.9931, 0.7149, 0.5278], ["Ca", 0.6287, 0.3235, 0.7104], ["O", 0.3706, 0.7409, 0.8585], ["O", 0.2756, 0.1484, 0.922], ["O", 0.1313, 0.5881, 0.5762], ["Ca", 0.1647, 0.1532, 0.5572], ["O", 0.1562, 0.2262, 0.7184], ["O", 0.1769, 0.8681, 0.9648], ["O", 0.3298, 0.9903, 0.6539], ["O", 0.0306, 0.353, 0.6679], ["O", 0.1773, 0.4305, 0.6205], ["Ca", 0.6341, 0.0036, 0.7184], ["Ca", 0.7894, 0.6421, 0.6428], ["Ca", 0.6523, 0.9795, 0.6104], ["O", 0.6505, 0.5104, 0.9278], ["O", 0.236, 0.3669, 0.5328], ["Ca", 0.5539, 0.062, 0.665], ["O", 0.0723, 0.3075, 0.5718], ["Ca", 0.7518, 0.3878, 0.9455], ["O", 0.2512, 0.6518, 0.6466], ["Ta", 0.0422, 0.9112, 0.6124], ["O", 0.8892, 0.7375, 0.7333], ["O", 0.2734, 0.1529, 0.9696], ["Ca", 0.2381, 0.5695, 0.8922], ["O", 0.8976, 0.7904, 0.9309], ["O", 0.361, 0.5278, 0.5741], ["O", 0.4054, 0.5031, 0.8631], ["O", 0.8221, 0.6264, 0.9684], ["O", 0.4109, 0.9336, 0.5829], ["O", 0.9649, 0.4764, 0.9654], ["Ca", 0.3792, 0.0659, 0.6145], ["Ca", 0.0935, 0.7639, 0.7504], ["Ca", 0.0221, 0.9893, 0.725], ["O", 0.5761, 0.2719, 0.9681], ["Ca", 0.9621, 0.2405, 0.7045], ["O", 0.3058, 0.799, 0.7331], ["Ca", 0.6161, 0.6613, 0.5981], ["O", 0.3079, 0.6604, 0.5349], ["O", 0.3388, 0.1542, 0.5358], ["Ca", 0.5209, 0.8351, 0.5555], ["Ca", 0.3945, 0.3445, 0.9472], ["O", 0.651, 0.767, 0.5335], ["O", 0.5757, 0.0246, 0.5331], ["Ca", 0.5032, 0.4261, 0.5542], ["O", 0.6864, 0.9795, 0.6504], ["Ca", 0.3742, 0.6209, 0.9459], ["Ca", 0.8248, 0.8593, 0.8996], ["Ca", 0.8487, 0.4944, 0.5536], ["Ca", 0.5204, 0.1513, 0.5583], ["O", 0.2988, 0.5554, 0.7268], ["Ca", 0.8218, 0.3561, 0.6589], ["O", 0.6499, 0.3576, 0.5336], ["O", 0.229, 0.7453, 0.7819], ["Ca", 0.5425, 0.5559, 0.8981], ["O", 0.7243, 0.8289, 0.9691], ["O", 0.5113, 0.7116, 0.8172], ["O", 0.4435, 0.857, 0.6919], ["O", 0.9572, 0.0734, 0.9102], ["O", 0.7086, 0.5714, 0.5708], ["O", 0.7755, 0.2927, 0.5783], ["Ca", 0.5278, 0.3646, 0.6588], ["Ta", 0.7147, 0.6797, 0.9475], ["Ca", 0.3271, 0.3483, 0.6109], ["Ca", 0.7341, 0.0194, 0.9492], ["Ca", 0.3983, 0.9789, 0.7633], ["O", 0.5289, 0.5567, 0.967]]}, "definitions": "The barrier for holes is the channel's valence edge less the insulator's, and that for electrons is the insulator's conduction edge less the channel's. By our own rule, the glass's valence edge passes over one filled level for every 20 anions, which in oxides usually puts it 0.2 to 0.7 eV under the highest, and with nitrogen can put it further. Its conduction edge passes over up to as many empty levels that are spread over fewer than ten atoms.", "run_times": ["r²SCAN and HSE06 on the channel's crystal (4 atoms): 11 s on 16 vCPUs (Intel Xeon).", "melt, quench and vibrations of the glass with PET-MAD, 6 runs (121 atoms): 1,080 to 2,805 s each on 4 vCPUs (AMD EPYC, Intel Xeon).", "r²SCAN relaxation of the glass in the DFT code, 6 runs (121 atoms): 363 to 1,570 s each on 16 vCPUs (Intel Xeon).", "levels of the glass in the DFT code, once with HSE06 and twice with dielectric-dependent PBE0, 6 runs (121 atoms): 495 to 1,186 s each on 16 vCPUs (Intel Xeon).", "melt and quench of the insulator on the channel with PET-MAD, 10 runs (298 atoms): 1,281 to 9,546 s each on 16 vCPUs (AMD EPYC).", "r²SCAN relaxation of the stack in the DFT code, 10 runs (388 atoms): 786 to 1,795 s each on 16 vCPUs (Intel Xeon)."]}